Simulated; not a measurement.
{"step": "H in the O vacancy + H on a nearby anion → the vacancy + H₂, in a cell of charge +2", "site": "a vacancy of O", "place": "2.0 Å into the amorphous HfO₂ from interface 1, monolayer WSe₂ under amorphous HfO₂", "stack": "amorphous HfO₂ on monolayer WSe₂", "series": ["the reactions of one O vacancy (at O132, a vacancy of O) in a stack of amorphous HfO₂ on monolayer WSe₂, by the reagent"], "model": "The clean cell has 210 atoms and is 13.2 × 11.4 Å in the plane. It repeats 6 Å of monolayer WSe₂ and 14 Å of amorphous HfO₂, with no vacuum. The periodic stack alternates unstrained monolayer WSe₂ with amorphous HfO₂, whose outermost O atoms are 12 Å apart, across van der Waals gaps. Two Se atoms have weak bonds, of 3.2 and 3.3 Å, to exposed Hf. The oxide's faces have 2.7 hydroxyl groups per nm². The oxide was melted and quenched alone, between flat walls, on the learned potential NEP89, and then annealed on the learned potential PET-MAD, while a restraint kept the film from polarising along the normal. This one was chosen from 8 that r²SCAN+rVV10 relaxed, by their energies, gaps, built-in fields and odd coordinations. r²SCAN+rVV10 aged it by keeping whichever of 126 local disturbances lowered it, and relaxed its atoms and its period. It is one model of many possible local structures.", "method": "Plane-wave PAW DFT in our DFT code, with waves that fade out about a cutoff of 510 eV and end at 561, the one k-point (¼, ¼, ¼) and 0.01 eV of Gaussian smearing. A model of springs sketched routes for this step, with its possible partners and the sides from which they meet. A learned potential followed those, and proposed 4 routes. The meta-GGA r²SCAN took a single point at each one's top, and relaxed the ends of the lowest 3, with all atoms free in a fixed lattice. It ran a climbing-image nudged elastic band of five inner images on 1 of them. The screened hybrid HSE06 then relaxed that route's ends and band again. The values in the double range-separated hybrid HISS are single points on HSE06's structures. In this stack r²SCAN has rVV10 and HSE06 has D3(BJ), and the others have no dispersion. A charge's periodic images are removed by this study's own solution of Komsa and Pasquarello's model for layered dielectrics. A band edge is the bulk's in the same functional, lined up by the potential in its layer. In the model that corrects for periodic images, the sheet has its bulk crystal's permittivities over one layer's spacing, and a further 0.6 Å of vacuum, with smoothed edges, parts it from the insulator on each side. That width was fitted to the far atoms' potentials in 58 charged states of such stacks with glasses, and in five with h-BN. Every functional's start, top and end were solved with a search for lower electronic states. This is one step at one site of one model, and another mechanism can be lower. The energies have no vibrations, tunnelling or temperature.", "known_errors": "Against 10 measured activation energies of H₂'s reaction with dangling bonds and of the H's loss, with zero-point terms, HSE06 was 0.35 eV off on average (16% of their size). That missed our marks, but beat predicting no change between like cases. The others' mean misses were: HISS 0.36 eV (17%), r²SCAN 0.39 eV (18%). At the Si and Ge of a channel, its barriers counted from H₂ in the gas were on average 0.33 eV too low (21%), and its energies to free an H atom 0.48 eV too high (18%). Some of the measured barriers count from H₂ dissolved in the oxide, which could move that first error by 0.1 eV (6%) either way. Those are all in Si, SiGe, SiC or SiO₂, and no other material's, passivant's or step's energy was checked. In 162 cases drawn at random, a wider search from another seed found a top over 0.1 eV lower in r²SCAN for 11, by up to 1.05 eV (65% of its barrier). In 124 cases, VASP's r²SCAN barrier on the same structures differed by 0.01 eV on average (0.9%).", "notes": ["In HSE06 the program warned that an end may lie above its minimum, which would make the barrier from it too low.", "In r²SCAN another route's start, with the reactants placed otherwise, lies 0.09 eV under this one's, so the barrier from there is that much higher."], "conventions": "The reaction energy is the end's less the start's. Each is this route's own local minimum, with the reactants or the products side by side, and their lowest form can lie well under it. Atoms keep their numbers in the clean stack, but for added ones and the site's own H, which follow those, and z runs across the layers. Each near atom is given in one periodic image, so a bond may cross the cell's edge. An IAO charge is an atom's charge in our DFT code's intrinsic atomic orbitals. This thin cell's gap is wider than the bulk's, so it can hold a carrier on atoms that it would leave in a thick layer.", "bonds_in_HSE06": {"broken": ["Hf73–H211", "O176–H212"], "formed": ["H211–H212"]}, "barrier_eV": {"HSE06": 1.0, "HISS": 1.15, "r²SCAN": 0.92}, "reverse_barrier_eV": {"HSE06": 0.26, "HISS": 0.31, "r²SCAN": 0.24}, "reaction_energy_eV": {"HSE06": 0.74, "HISS": 0.83, "r²SCAN": 0.68}, "agreement_of_the_functionals": {"spread_of_the_barrier": "0.23 eV, or 23% of HSE06's barrier", "all_give_the_reaction_energy_one_sign": true}, "paths": {"HSE06": {"distance_along_it_angstrom": [0.0, 0.76, 1.55, 2.41, 3.12, 4.27, 4.97], "uncorrected_energy_eV": [0.0, 0.0, 0.07, 0.39, 1.02, 0.73, 0.74], "lengths_angstrom": {"Hf73–H211": [2.24, 2.25, 2.51, 3.17, 3.51, 3.61, 3.61], "Hf87–H211": [2.63, 2.66, 2.76, 2.98, 2.96, 3.19, 3.17], "Hf94–H211": [2.16, 2.15, 2.07, 1.99, 2.17, 2.43, 2.44], "O176–H212": [0.96, 0.96, 0.96, 0.97, 1.35, 2.28, 2.27], "H211–H212": [2.81, 2.82, 2.62, 1.8, 0.94, 0.76, 0.77]}}, "r²SCAN": {"distance_along_it_angstrom": [0.0, 0.65, 1.34, 2.19, 2.85, 3.58, 4.33], "uncorrected_energy_eV": [0.0, 0.01, 0.08, 0.43, 0.93, 0.7, 0.67], "lengths_angstrom": {"Hf73–H211": [2.23, 2.25, 2.47, 3.14, 3.46, 3.59, 3.55], "Hf87–H211": [2.64, 2.67, 2.74, 2.96, 2.94, 3.08, 3.15], "Hf94–H211": [2.16, 2.14, 2.09, 2.0, 2.17, 2.36, 2.42], "O176–H212": [0.97, 0.97, 0.97, 0.98, 1.35, 2.0, 2.24], "H211–H212": [2.8, 2.8, 2.57, 1.75, 0.95, 0.77, 0.77]}}}, "hydrogen's_vibrations_in_r²SCAN": {"moving_atoms_with_all_others_held": ["H211", "H212"], "harmonic_modes_per_cm": {"start": [631, 686, 790, 896, 995, 3652], "top": ["678i", 451, 797, 1247, 1367, 1790], "end": [268, 400, 471, 538, 832, 4006]}, "zero_point_energy_to_add_eV": {"barrier": {"H": -0.124, "D": -0.088}, "reverse_barrier": {"H": -0.054, "D": -0.038}, "reaction_energy": {"H": -0.07, "D": -0.05}}}, "rates": {"about": "Estimates as (kT/h) exp(−barrier/kT), with any zero-point term above, and with no entropy or tunnelling. They are for atoms that already lie as at that end, so the supply of a reactant isn't in them. A barrier under 0.15 eV has none, nor has a path with no top between its ends, or an end that is held or that lies over a dip. The isotope ratio is from the harmonic partition functions of the modes above. An error of 0.1 eV is a factor of 18 at 125 °C, and of 6 at 400 °C.", "forward at 125 °C": {"log10_per_second": {"HSE06": 1.8, "HISS": -0.1, "r²SCAN": 2.8}, "spread_in_decades": 2.9, "rate_over_that_with_D_for_every_moving_H": 3.2}, "forward at 400 °C": {"log10_per_second": {"HSE06": 6.6, "HISS": 5.5, "r²SCAN": 7.2}, "spread_in_decades": 1.7, "rate_over_that_with_D_for_every_moving_H": 2.2}, "reverse at 125 °C": {"log10_per_second": {"HSE06": 10.3, "HISS": 9.7, "r²SCAN": 10.6}, "spread_in_decades": 0.9, "rate_over_that_with_D_for_every_moving_H": 2.5}, "reverse at 400 °C": {"log10_per_second": {"HSE06": 11.6, "HISS": 11.2, "r²SCAN": 11.8}, "spread_in_decades": 0.6, "rate_over_that_with_D_for_every_moving_H": 2.1}}, "electrons_in_HSE06": {"gap of monolayer WSe₂, eV": 1.75, "start": {"iao_charges": {"H211": -0.38, "H212": 0.41, "Hf94": 1.47, "Hf73": 1.48, "Hf87": 1.49, "O176": -0.78}}, "top": {"iao_charges": {"H211": -0.26, "H212": 0.22, "Hf94": 1.47, "Hf73": 1.51, "Hf87": 1.5, "O176": -0.8}}, "end": {"iao_charges": {"H211": 0.0, "H212": 0.05, "Hf94": 1.47, "Hf73": 1.52, "Hf87": 1.48, "O176": -0.8}, "localised orbitals over the valence edge of monolayer WSe₂": [{"eV": 1.75, "spin": "both", "filling": 0.0, "largest_shares": {"Hf94": 0.14, "W6": 0.08, "W35": 0.07, "H211": 0.06}}]}}, "ends_in_HSE06": {"start": [{"atom": "H211", "bonds_angstrom": {"Hf94": 2.164, "Hf73": 2.244}, "bond_angles_degrees": [101.3]}, {"atom": "H212", "bonds_angstrom": {"O176": 0.961}}, {"atom": "Hf94", "bonds_angstrom": {"O150": 1.944, "O136": 1.989, "O128": 2.006, "O185": 2.153, "H211": 2.164, "Se7": 3.178}}, {"atom": "Hf73", "bonds_angstrom": {"O185": 1.988, "O173": 2.026, "O193": 2.039, "O157": 2.084, "O197": 2.095, "H211": 2.244}}, {"atom": "Hf87", "bonds_angstrom": {"O107": 1.919, "O110": 2.031, "O161": 2.153, "O197": 2.157, "O157": 2.193, "O176": 2.292}}, {"atom": "O176", "bonds_angstrom": {"H212": 0.961, "Hf96": 2.236, "Hf87": 2.292, "Hf58": 2.332}, "bond_angles_degrees": [95.7, 100.5, 101.3, 113.1, 118.8, 123.5]}], "end": [{"atom": "H211", "bonds_angstrom": {"H212": 0.765, "Hf94": 2.439}, "bond_angles_degrees": [82.4]}, {"atom": "H212", "bonds_angstrom": {"H211": 0.765}}, {"atom": "Hf94", "bonds_angstrom": {"O150": 1.923, "O128": 1.955, "O136": 1.986, "O185": 2.145, "H211": 2.439, "Se7": 3.117}}, {"atom": "Hf73", "bonds_angstrom": {"O173": 1.981, "O185": 1.991, "O157": 2.012, "O193": 2.016, "O197": 2.082}}, {"atom": "Hf87", "bonds_angstrom": {"O107": 1.915, "O110": 2.048, "O161": 2.115, "O157": 2.153, "O176": 2.159, "O197": 2.258}}, {"atom": "O176", "bonds_angstrom": {"Hf96": 2.056, "Hf58": 2.14, "Hf87": 2.159}, "bond_angles_degrees": [100.4, 102.9, 105.7]}]}, "near_atoms_in_HSE06_angstrom": {"start": {"H212": [0.32, 0.91, 0.1], "H211": [-0.35, -1.81, -0.12], "O176": [0.54, 0.67, 1.0], "Hf87": [1.87, -1.19, 1.16], "O136": [-2.4, -0.29, 1.18], "O157": [0.1, -1.54, 2.42], "Hf58": [-1.08, 0.23, 2.63], "Hf94": [-2.44, -1.39, -0.48], "O107": [2.75, -0.68, -0.46], "O150": [-2.89, 0.37, -1.17], "O101": [-1.71, 2.19, 1.85], "Hf96": [1.71, 2.12, 2.25], "O185": [-2.2, -3.28, 0.53], "Hf63": [-3.26, 1.6, 0.36], "O161": [2.99, 0.44, 2.02], "Hf73": [-0.48, -3.33, 1.52], "Se21": [-1.19, 0.43, -3.53], "O188": [-2.0, 3.1, -0.49], "O151": [0.53, 1.16, 3.6], "O197": [1.62, -3.31, 1.42], "H203": [0.18, 4.0, -1.09], "O168": [2.4, 3.26, 0.63], "Se18": [0.43, -2.42, -3.49], "Hf55": [4.47, 0.06, 0.22], "O110": [3.59, -1.87, 1.99], "O128": [-4.28, -2.14, -0.18], "Se7": [-2.84, -2.41, -3.46], "O173": [-1.14, -4.01, 3.32], "O193": [-0.15, -5.35, 1.48], "Hf72": [2.97, -3.55, 3.07], "Hf71": [0.22, 5.61, 3.71]}, "top, those over 0.1 Å from the start": {"H212": [0.0, 0.0, 0.0], "H211": [-0.33, -0.64, -0.61], "Hf87": [1.95, -1.12, 1.23], "O136": [-2.38, -0.15, 1.1], "O157": [0.05, -1.5, 2.17], "Hf58": [-1.0, 0.3, 2.54], "Hf94": [-2.43, -1.16, -0.6], "O150": [-3.04, 0.54, -1.23], "Hf96": [1.69, 2.11, 2.13], "O185": [-1.95, -3.05, 0.35], "Hf63": [-3.27, 1.73, 0.36], "O161": [3.08, 0.48, 2.02], "Se21": [-1.26, 0.34, -3.53], "O188": [-2.01, 3.2, -0.51], "Se18": [0.36, -2.5, -3.48], "O128": [-4.2, -2.04, -0.21], "Se7": [-2.91, -2.48, -3.47]}, "end, those over 0.1 Å from the start": {"H212": [-0.22, -0.48, -0.61], "H211": [-0.19, -1.03, -1.14], "O176": [0.65, 0.69, 1.13], "Hf87": [1.92, -1.05, 1.23], "O136": [-2.33, -0.18, 1.03], "O157": [0.02, -1.52, 2.12], "Hf58": [-0.96, 0.31, 2.5], "Hf94": [-2.56, -1.24, -0.63], "O150": [-3.09, 0.49, -1.25], "O101": [-1.67, 2.27, 1.8], "O185": [-1.96, -3.08, 0.32], "O161": [3.13, 0.49, 2.03], "Se21": [-1.3, 0.39, -3.55], "O188": [-2.04, 3.19, -0.53], "H203": [0.25, 3.93, -1.05], "Se18": [0.34, -2.47, -3.49], "Se7": [-2.94, -2.44, -3.48]}}, "run_times": ["r²SCAN relaxation in our DFT code (210 atoms): 117 s on 16 vCPUs (AMD EPYC).", "r²SCAN single point with a search for lower states in our DFT code (210 atoms): 329 s on 32 vCPUs (AMD EPYC).", "sketches of the reaction's routes from a model of springs: 5 s on 2 vCPUs (AMD EPYC).", "searches for saddles and their ends with a learned potential, and not DFT (211 atoms): 92 s on one shared H100.", "r²SCAN single point in our DFT code, 4 runs (211 atoms): 73 to 222 s each on 16 vCPUs (AMD EPYC, Intel Xeon).", "r²SCAN relaxation of a reaction's end in our DFT code, 6 runs (211 atoms): 257 to 445 s each on 16 vCPUs (AMD EPYC, Intel Xeon, Intel Xeon 6975P-C).", "r²SCAN elastic band in our DFT code (211 atoms): 102 s on one H100.", "r²SCAN single point with a search for lower states in our DFT code, 3 runs (211 atoms): 32 to 37 s each on one H100.", "HSE06 relaxation in our DFT code (210 atoms): 37 s on one H200.", "HSE06 single point with a search for lower states in our DFT code (210 atoms): 66 s on one H200.", "HSE06 relaxation of a reaction's end in our DFT code, 2 runs (211 atoms): 23 to 26 s each on one H100.", "HSE06 elastic band in our DFT code (211 atoms): 140 s on one H100.", "HSE06 single point with a search for lower states in our DFT code, 3 runs (211 atoms): 66 to 73 s each on one H100.", "HISS single point with a search for lower states in our DFT code, 3 runs (211 atoms): 92 to 117 s each on one H100.", "HISS single point with a search for lower states in our DFT code (210 atoms): 122 s on one H200.", "r²SCAN displacements of hydrogen in our DFT code, 3 runs (211 atoms): 1,087 to 1,373 s each on 16 vCPUs (Intel Xeon)."]}